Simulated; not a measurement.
{"formula": "CsHgPuS3", "space_group": "Cmcm", "property": "Bader charges", "method": {"name": "r²SCAN+rVV10, with Bader's analysis of the density", "program": "our DFT code", "known_error": "In our tests on over 100 crystals, our DFT code's and VASP's mean charges of an element differed by 0.01 e in the median, and by about 0.3 e at most, in perchlorates, where our DFT code's match a calculation with all the electrons."}, "notes": ["A Bader charge is not an oxidation state: in a salt it's usually smaller, and in an alloy it also counts how the atoms share the space.", "Our own script averages the atoms' charges, and gives any maximum of the density on a bond between two like atoms of a non-metal or metalloid to those atoms.", "The values leave out spin–orbit coupling.", "The remaining notes are on the crystal's structure and ground state.", "A partly filled 5f shell has several states in r²SCAN, and a calculation can end in one that is up to 0.1 eV per atom above the lowest, with another gap and another ranking of the magnetic orders.", "r²SCAN puts the filled 5f levels of plutonium too high and the empty ones too low, so the real gap may be much wider than r²SCAN's.", "r²SCAN+rVV10 can choose the wrong magnetic order, or give one to a crystal that really has none."], "caution": "The crystal's structure or ground state is in some doubt; see the notes after the results.", "values": {"mean_charges_e": {"Cs": 0.83, "Hg": 0.39, "Pu": 1.81, "S": -1.01}, "mean_basin_volumes_Å3": {"Cs": 37.1, "Hg": 22.7, "Pu": 20.4, "S": 31.1}}, "structure": {"cell": {"a": 4.195, "b": 15.277, "c": 10.82}, "sites": [["Cs", "4c", 0, 0.2627, 0.25], ["Hg", "4c", 0, 0.5524, 0.25], ["Pu", "4a", 0, 0, 0], ["S", "4c", 0, 0.9441, 0.25], ["S", "8f", 0, 0.3795, 0.5432]], "relaxed_in": "r²SCAN+rVV10", "starting_structure": "a calculated one from the Alexandria database"}, "ground_state": {"method": "r²SCAN+rVV10", "program": "our DFT code", "energy_above_hull_meV_per_atom": 0, "magnetic_order": "ferromagnetic", "kind_of_order_is_decided_in_this_method": false}, "notes_on_the_results": {"notes": ["The remaining notes are on the crystal's structure and ground state.", "The ground state's moments on plutonium are the spins alone, without the orbital moments that spin–orbit coupling brings. The real moments on plutonium, and their order, may be quite different, or they may vanish.", "The magnetic order is undecided, since the lowest states are too close to rank with confidence."]}, "run_times": {"this_property": ["Our DFT code, r²SCAN+rVV10 single point with Bader charges (12 atoms, 120 k-points, spin-polarised): 55 s on 16 vCPUs (Intel Xeon)."]}}